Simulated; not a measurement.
{"formula": "Sc2FeZnC", "space_group": "P4/mmm", "property": "magnetic moments under pressure", "method": {"name": "r²SCAN, from cells of slightly less and more volume with the shape and atoms relaxed, at 0 K", "program": "dft", "known_error": "In our tests of r²SCAN on three strongly magnetic metals, the net moment's fall with pressure was within 12% of the measured one in two of them, but three times too small in YFe₂, and in 29 crystals whose d ln m/d ln V was 1 or more, another meta-GGA found no magnetic order in half, and typically differed by a factor of two in the rest."}, "notes": ["The remaining notes are on the crystal's structure and ground state.", "r²SCAN puts the magnetic metals Cr, Fe and Co too low in energy beside many of their compounds, so one that has been made can seem unstable, most of all where that element is among its competing phases.", "r²SCAN can give a metal moments that are too large, or that the real one lacks, and can choose the wrong order."], "structure": {"cell": {"a": 4.556, "c": 3.685}, "sites": [["Sc", "2e", 0, 0.5, 0.5], ["Fe", "1a", 0, 0, 0], ["Zn", "1c", 0.5, 0.5, 0], ["C", "1b", 0, 0, 0.5]], "relaxed_in": "r²SCAN", "starting_structure": "a calculated one from the Open Quantum Materials Database"}, "values": {"log_moment_slope_with_log_volume": 1.6, "hydrostatic_bulk_modulus_GPa": 112}, "ground_state": {"method": "r²SCAN", "program": "dft", "energy_above_hull_meV_per_atom": 45, "magnetic_order": "antiferromagnetic"}, "notes_on_the_results": {"notes": ["With 2% less and more volume (steps of 0.02 in ln V), and the shape and atoms relaxed, in the same magnetic order, the pressure changes by +2.32 and −2.15 GPa, which is a bulk modulus of 112 GPa. Each 1% of volume changes a by 0.35% and c by 0.29%.", "The integral of the spin density's size, which is 0.52 μB per atom, changes by −3.30% when squeezed and by +3.10% when stretched, so d ln m/d ln V is 1.60."]}, "run_times": {"this_property": ["r²SCAN relaxation in a fixed cell, 5 runs (10 atoms, 576 k-points, spin-polarised, 1 step): 15 to 20 s each on 16 vCPUs (AMD EPYC), summing to 87 s."]}}